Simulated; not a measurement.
{"formula": "KLiBeF4", "space_group": "P6_3", "property": "refractive index and optical absorption", "method": {"name": "r²SCAN by independent particles, moved to HSE06's gap, without excitons, local fields, phonons or spin–orbit coupling", "program": "dft", "known_error": "In our tests on 54 crystals with direct gaps over 1.2 eV, it missed the refractive index measured below the gap by 3% on average, while Abbe numbers were about a quarter too high, and absorption near the edge was often only half the measured."}, "notes": ["The onsets rest on HSE06's gap, which is too narrow in such halides, and leave out excitons, which lower a real edge and so take back part of that error. In our tests on five, that gap lay from 1.5 eV under the measured edge of absorption to 0.3 above it.", "Coordinates of k are in the reciprocal axes of the conventional cell.", "The remaining notes are on the crystal's structure and ground state.", "The gap of a halide in r²SCAN is typically 25 to 35% too narrow, by our tests."], "structure": {"cell": {"a": 5.016, "c": 8.602}, "sites": [["K", "2a", 0, 0, 0], ["Li", "2b", "1/3", "2/3", 0.1949], ["Be", "2b", "1/3", "2/3", 0.8028], ["F", "2b", "1/3", "2/3", 0.9832], ["F", "6c", 0.0395, 0.6654, 0.7472]], "relaxed_in": "r²SCAN", "starting_structure": "a calculated one from the Materials Project"}, "values": {"refractive_index_at_long_wavelengths": 1.33, "electronic_permittivity": 1.78, "refractive_index_at_589_nm": 1.34, "birefringence_at_long_wavelengths": 0.002, "birefringence_at_589_nm": 0.002, "abbe_number": 130, "onset_of_direct_absorption_at_1_per_μm_eV": 9.65, "onset_above_band_gap_eV": 0.43, "onset_of_direct_absorption_at_10_per_μm_eV": 10.25, "direct_absorption_at_589_nm_per_μm": 0, "efficiency_of_an_ideal_solar_cell_0.5_μm_thick_by_direct_absorption_percent": 0.0}, "ground_state": {"method": "r²SCAN", "program": "dft", "energy_above_hull_meV_per_atom": 0, "magnetic_order": "none"}, "notes_on_the_results": {"notes": ["Every transition is moved up by 1.41 eV, which makes the least direct gap 9.29 eV, as in HSE06. The band gap in HSE06 is 9.21 eV, and without phonons nothing is absorbed between the two.", "The transition across r²SCAN's least direct gap, at a point near k = (0, 0, 0.07), is forbidden or nearly so: its Kane energy 2|p|²/m is under 0.01 eV. The first transition at that point whose mean Kane energy is 1 eV or more lies 0.37 eV higher.", "Direct absorption that is under 1 per μm, but can still matter in a thick piece, begins at the least direct gap of 9.29 eV.", "The polarisations' onsets lie close together: their spread, from where one reaches 1 per μm to where all do, is 0.01 eV.", "Up to 16 eV, the mean ε₂, smoothed, has peaks of 0.56 at 11.6 eV, 1.5 at 13.6 eV and 1.2 at 15.0 eV."]}, "run_times": {"this_property": ["HSE06 single point with band energies (14 atoms, 48 k-points, bands at 6 k-points): 22 s on 16 vCPUs (AMD EPYC).", "r²SCAN single point with independent-particle optics, 2 runs (14 atoms, 144 k-points): 10 s (1 k-point for the optics, 34 empty bands) and 4.2 min (50 empty bands) on 4 vCPUs (AMD EPYC).", "Together these used 23 vCPU-minutes."]}}